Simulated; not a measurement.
{"formula": "Li3OBr", "space_group": "Pm-3m", "property": "lattice thermal conductivity", "of": {"temperature_K": 600}, "method": {"name": "the phonons' Boltzmann equation with three-phonon, four-phonon and isotope scattering, and wave-like tunnelling between branches, on forces from r²SCAN", "program": "The DFT code, phono3py 4.13 and FourPhonon 1.3, with our own scripts for the force constants", "known_error": "In our tests near 300 K, some in PBEsol, crystals that were too anharmonic for this method or had imaginary modes came out at 0.3 to 4 times the measured value."}, "notes": ["The crystal is taken as perfectly ordered, and any mixing of its elements on one kind of site, as in a solid solution, would usually lower the conductivity, and greatly if their masses differ widely.", "Wavevectors q are in the reciprocal axes of the conventional cell.", "The remaining notes are on the crystal's structure and ground state.", "The gap in r²SCAN is typically 20 to 30% too narrow, by our tests."], "caution": "Some of these results are doubtful; see the notes after them.", "structure": {"cell": {"a": 3.953}, "sites": [["Li", "3c", 0, 0.5, 0.5], ["O", "1b", 0.5, 0.5, 0.5], ["Br", "1a", 0, 0, 0]], "relaxed_in": "r²SCAN", "starting_structure": "a calculated one from the Materials Project"}, "values": {"conductivity_W_per_m_K": null}, "ground_state": {"method": "r²SCAN", "program": "dft", "energy_above_hull_meV_per_atom": 40, "magnetic_order": "none"}, "notes_on_the_results": {"notes": ["The conductivity isn't settled, since at 600 K the calculated widths of its phonons are on average 10.7% of their frequencies, and we trust this perturbation theory only up to 8%. Without four-phonon scattering, whose calculated rates are unsure once they are so high, the mean width would be 6.7%. The fitted force constants give no imaginary phonon.", "The solution itself came to 2.55 W/(m K), as a mean over directions. That and the figures below may be far off, and count as no values. In our tests, crystals that were too anharmonic mostly came out at 0.4 to 0.9 times their measured conductivities, but CuI at 4 times. The force constants were fitted to the forces in 74 randomly displaced supercells, with Born charges found by perturbation theory with r²SCAN.", "The heat capacity is 3.19 MJ/(m³ K). In displacements as large as classical thermal motion's, the cubic forces are 23% of the harmonic ones. The strongest bonds set that figure, which says little of a loosely held atom. Over all the modes, most of which carry little heat, the phonons' widths are on average 10.7% of their frequencies, and would be 6.7% without four-phonon scattering. Four-phonon collisions make 25% of the scattering of those that carry the heat.", "Half of the heat is carried by phonons below 75 cm⁻¹, and nine tenths below 355, in a spectrum that reaches 589 and whose widest gap runs from 126 to 163. Half is carried by free paths of over 7.0 nm, in modes that hold 1.1% of the heat capacity. Half is carried by phonons that are faster than 3.2 km/s, and half by those that live longer than 2.5 ps. These medians follow whichever modes still carry the heat, so more scattering can raise them.", "By frequency, in steps of 50 cm⁻¹ from zero, the shares of the heat are 27, 34, 3, 3, 8, 6, 9, 3 and 3%, with 4% above 450. By branch, counted from the lowest at each wavevector, the first 6 carry 18, 27, 19, 2, 4 and 5%, and the other 9 together 26%.", "These are the 8 modes with the largest shares of the heat on this mesh of 2,197 wavevectors, each with its number of equivalent wavevectors, its frequency, speed and lifetime, and their joint share: branch 2 at q = (1/13, 1/13, 0), ×12, 35 cm⁻¹, 3.6 km/s, 17 ps, 6.6%; branch 3 at q = (1/13, 1/13, 0), ×12, 52 cm⁻¹, 5.2 km/s, 7.3 ps, 5.7%; branch 1 at q = (1/13, 0, 0), ×6, 25 cm⁻¹, 3.8 km/s, 21 ps, 5.1%; branch 2 at q = (1/13, 0, 0), ×6, 25 cm⁻¹, 3.8 km/s, 21 ps, 5.1%; branch 2 at q = (2/13, 1/13, 0), ×24, 54 cm⁻¹, 3.2 km/s, 7.3 ps, 3.3%; branch 3 at q = (1/13, 0, 0), ×6, 34 cm⁻¹, 5.1 km/s, 6.4 ps, 2.8%; branch 3 at q = (1/13, 1/13, 1/13), ×8, 64 cm⁻¹, 4.9 km/s, 6.0 ps, 2.5%; branch 3 at q = (2/13, 1/13, 0), ×24, 76 cm⁻¹, 4.2 km/s, 3.1 ps, 2.5%. The modes nearest Γ also stand for the longer waves that the mesh misses, so their shares, and those of the lowest frequencies, depend on the mesh. The four-phonon rates are sampled at random, so the lifetime and share of a mode that is scattered mostly that way can be far off.", "It would be 33% higher without four-phonon scattering, 1% higher with one isotope of each element, and the same by relaxation times, which treat every collision as resisting the flow. Tunnelling between modes gives 20% of it, or 0.52 W/(m K), which is left out of the shares of the heat above. Our own correction for the longest sound waves, which phono3py's mesh samples poorly, gives 9% of the conductivity. In grains of 100 nm, whose walls scatter every phonon, it is 2.22 W/(m K), or 87% as much. That includes 0.52 W/(m K) of tunnelling, which was calculated again with the walls' scattering added to the modes' widths. Of the heat in those grains, tunnelling aside, half is carried below 88 cm⁻¹ and nine tenths below 376, and the lowest three branches carry 58%. Tunnelling isn't calculated again for the mean values without four-phonon scattering and with one isotope of each element, but is held at 0.52 W/(m K).", "By the fitted force constants, the lowest optical mode at Γ is 163 cm⁻¹, with 51% of its kinetic energy on Li, 31% on Br and 18% on O; and the lowest mode of the waves that double the cell, at M, is 95 cm⁻¹, with 100% of its kinetic energy on Br. A mode can be low because its atoms are heavy, so these shares needn't show which atom is held most loosely.", "At 600 K its phonons are strongly damped. Heat then also shifts their frequencies, which is left out, and can change the value by a third or more.", "A separate calculation of its harmonic spectrum, by frozen waves, found no imaginary mode at its own wavevectors."]}, "run_times": {"this_property": ["Drawing of randomly displaced supercells: 1 s on 4 vCPUs (AMD EPYC).", "r²SCAN single point, 78 runs: from 5 s (20 atoms, 2×2×2 k-mesh) to 11 s (30 atoms, 16 k-points) on 4 vCPUs (AMD EPYC), summing to 10 min.", "r²SCAN DFPT permittivity and Born charges with their ground state (5 atoms, 128 k-points, further k-points of its own for the field's response): 6 s on 4 vCPUs (AMD EPYC).", "phono3py and FourPhonon, phonon Boltzmann transport with three-phonon scattering and randomly sampled four-phonon processes, after a fit of force constants to given forces (5 atoms, 2,197 three-phonon q-points): 56 s on 16 vCPUs (Intel Xeon).", "Together these used 57 vCPU-minutes."]}}